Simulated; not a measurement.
{"formula": "Na14Zn2S9", "space_group": "P-3", "property": "band gap", "method": {"name": "HSE06, without phonons or spin–orbit coupling, but for the values that name the coupling", "program": "dft", "known_error": "In our tests on 150 semiconductors to which it gave 1 to 4 eV, HSE06 missed the measured gap by 0.3 eV on average, and was up to about 1 eV too narrow in ionic ones."}, "values": {"band_gap_eV": 3.41, "gap_type": "direct", "valence_top_at": "Γ", "conduction_bottom_at": "Γ", "least_direct_gap_eV": 3.41, "band_gap_with_spin_orbit_eV": 3.39}, "structure": {"cell": {"a": 7.793, "c": 10.959}, "sites": [["Na", "2c", 0, 0, 0.2509], ["Na", "6g", 0.0278, 0.3547, 0.0909], ["Na", "6g", 0.0612, 0.6854, 0.4066], ["Zn", "2d", "1/3", "2/3", 0.7398], ["S", "1a", 0, 0, 0], ["S", "2d", "1/3", "2/3", 0.959], ["S", "6g", 0.0588, 0.6959, 0.6639]], "relaxed_in": "r²SCAN", "starting_structure": "a calculated one from the Alexandria database"}, "ground_state": {"method": "r²SCAN", "program": "dft", "energy_above_hull_meV_per_atom": 20, "band_gap_eV": 2.91, "magnetic_order": "none"}, "notes_on_the_results": {"notes": ["The gap with spin–orbit coupling is HSE06's, less the 0.02 eV that the coupling takes from the gap in r²SCAN on this structure."]}, "run_times": {"this_property": ["HSE06 single point with band energies (25 atoms, 18 k-points, bands at 2 k-points): 29 s on 16 vCPUs (AMD EPYC).", "r²SCAN+SOC single point with band energies (25 atoms, 18 k-points, with a search for the band edges over many further k-points): 8 s on 16 vCPUs (AMD EPYC).", "Together these used 9.9 vCPU-minutes.", "Of these, the runs added for a study of the band edges with spin–orbit coupling (methods run: r²SCAN+SOC) used 2.1 vCPU-minutes.", "A calculation may also rest on runs that weren't added for it."]}}